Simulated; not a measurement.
{"formula": "La5AuSn2", "space_group": "Pbam", "property": "Bader charges", "method": {"name": "r²SCAN, with Bader's analysis of the density", "program": "our DFT code", "known_error": "In our tests on over 100 crystals, our DFT code's and VASP's mean charges of an element differed by 0.01 e in the median, and by about 0.3 e at most, in perchlorates, where our DFT code's match a calculation with all the electrons."}, "notes": ["Sites are numbered by element in the order of the structure's list, and are given only where an element's atoms differ by 0.05 e or more.", "A Bader charge is not an oxidation state: in a salt it's usually smaller, and in an alloy it also counts how the atoms share the space.", "Our own script averages the atoms' charges, and gives any maximum of the density on a bond between two like atoms of a non-metal or metalloid to those atoms.", "Electrons between the atoms, as in an electride, count as an atom's unless the density has a maximum there.", "The values leave out spin–orbit coupling."], "caution": "The crystal's structure or ground state is in some doubt; see the notes after the results.", "structure": {"cell": {"a": 8.362, "b": 13.019, "c": 4.881}, "sites": [["La", "2a", 0, 0, 0], ["La", "4g", 0.1579, 0.2837, 0], ["La", "4h", 0.1873, 0.5655, 0.5], ["Au", "2c", 0, 0.5, 0], ["Sn", "4h", 0.0689, 0.8292, 0.5]], "relaxed_in": "r²SCAN", "starting_structure": "a calculated one from the Alexandria database"}, "values": {"mean_charges_e": {"La": 1.21, "Au": -2.15, "Sn": -1.95}, "charges_of_unlike_sites_e": {"La1": 0.95, "La2": 1.35, "La3": 1.2}, "mean_basin_volumes_Å3": {"La": 27.5, "Au": 39.7, "Sn": 44.2}}, "ground_state": {"method": "r²SCAN", "program": "our DFT code", "energy_above_hull_meV_per_atom": 12, "magnetic_order": "none"}, "notes_on_the_results": {"notes": ["The remaining notes are on the crystal's structure and ground state.", "The crystal lies 12 meV per atom above another structure of this formula, one built by analogy with a form of La₅CoSn₂, in space group Pnma."]}, "run_times": {"this_property": ["Our DFT code, r²SCAN single point with Bader charges (16 atoms, 180 k-points): 26 s on 16 vCPUs (AMD EPYC)."]}}